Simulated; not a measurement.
{"formula": "Gd3MnAlS7", "space_group": "P6_3", "property": "magnetic ground state among collinear orders", "method": {"name": "r²SCAN", "program": "dft", "known_error": "On insulators without a U in our tests, it told rightly whether a magnet has a net moment or is an antiferromagnet in 124 of 135, missed measured ordered moments by 0.4 μB on average, and gave an order to 9 of 22 that really have none. Its competing phases and elements may have used one too. Put on one zero, their energies agreed within 0.13 meV per atom in nine of ten, but about one magnetic run in fifty ended in another state."}, "notes": ["The moments are spins alone, and a site's is that within a sphere whose radius is about 0.4 of its atom's shortest bond."], "caution": "Some of these results are doubtful; see the notes after them.", "structure": {"cell": {"a": 9.764, "c": 6.155}, "sites": [["Gd", "6c", 0.1512, 0.3791, 0], ["Mn", "2a", 0, 0, 0.3169], ["Al", "2b", "1/3", "2/3", 0.423], ["S", "2b", "1/3", "2/3", 0.7856], ["S", "6c", 0.1016, 0.2407, 0.582], ["S", "6c", 0.0941, 0.5732, 0.27]], "relaxed_in": "r²SCAN", "starting_structure": "a calculated one from the Materials Project"}, "values": {"magnetic_order": "antiferromagnetic", "kind_of_order_is_decided_in_this_method": true, "net_moment_μB_per_formula_unit": 0.0, "site_moments_μB": {"Gd": [6.98, -6.98], "Mn": [4.18, -4.18]}, "list_of_orders": [{"order": "the ground state's order (spins opposed in all of the Mn–Mn pairs at 3.09 Å, 2/3 of the Gd–Gd pairs at 4.26 Å and all at 4.47 Å)", "energy_meV_per_magnetic_atom": -29}, {"order": "spins opposed in all of the Mn–Mn pairs at 3.09 Å, none of the Gd–Gd pairs at 4.26 Å and all at 4.47 Å", "energy_meV_per_magnetic_atom": -28}, {"order": "spins opposed in all of the Mn–Mn pairs at 3.09 Å, 1/3 of the Gd–Gd pairs at 4.26 Å and 2/3 at 4.47 Å", "energy_meV_per_magnetic_atom": -27}, {"order": "Gd opposed to Mn", "energy_meV_per_magnetic_atom": -3.4}, {"order": "parallel spins", "energy_meV_per_magnetic_atom": 0}]}, "ground_state": {"method": "r²SCAN", "program": "dft", "energy_above_hull_meV_per_atom": 2}, "notes_on_the_results": {"notes": ["By their coarse meshes of k-points, the list's energies can be several meV off.", "Mn spins are opposed in all of the Mn–Mn pairs at 3.08 Å. Gd spins are opposed in 2/3 of the Gd–Gd pairs at 4.26 Å and in all at 4.46 Å.", "This is the lowest state found from 31 collinear starts. The list's distances and energies, per Gd or Mn atom, are from rougher runs with fewer k-points, on the structure relaxed from parallel spins. With the two compared states relaxed and with the full k-points, this state lies 30 meV per Gd or Mn atom below parallel spins. The list leaves out further states, from −26 up.", "Without a U, the gap in r²SCAN of a compound with moments on an open d shell can be several times too narrow."]}}